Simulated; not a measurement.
{"formula": "Cs2BeGeTe4", "space_group": "Fddd", "property": "Bader charges", "method": {"name": "r²SCAN+rVV10, with Bader's analysis of the density", "program": "our DFT code", "known_error": "In our tests on over 100 crystals, our DFT code's and VASP's mean charges of an element differed by 0.01 e in the median, and by about 0.3 e at most, in perchlorates, where our DFT code's match a calculation with all the electrons."}, "notes": ["A Bader charge is not an oxidation state: in a salt it's usually smaller, and in an alloy it also counts how the atoms share the space.", "Our own script averages the atoms' charges, and gives any maximum of the density on a bond between two like atoms of a non-metal or metalloid to those atoms.", "The values leave out spin–orbit coupling.", "The remaining notes are on the crystal's structure and ground state.", "Without spin–orbit coupling, a narrow gap in r²SCAN+rVV10 of a compound of Sb, Te, Hg or Tl can be too wide as well as too narrow.", "With spin–orbit coupling a gap in r²SCAN+rVV10 is usually too narrow, so it needn't be nearer the real one than the gap without."], "structure": {"origin_choice": 2, "cell": {"a": 6.522, "b": 14.111, "c": 26.831}, "sites": [["Cs", "16g", 0.125, 0.125, 0.3081], ["Be", "8a", 0.125, 0.125, 0.125], ["Ge", "8b", 0.125, 0.125, 0.625], ["Te", "32h", 0.1155, 0.2837, 0.429]], "relaxed_in": "r²SCAN+rVV10", "starting_structure": "a calculated one from the Alexandria database"}, "values": {"mean_charges_e": {"Cs": 0.8, "Be": 1.54, "Ge": 0.5, "Te": -0.91}, "mean_basin_volumes_Å3": {"Cs": 41.3, "Be": 3.2, "Ge": 19.2, "Te": 50.9}}, "ground_state": {"method": "r²SCAN+rVV10", "program": "our DFT code", "energy_above_hull_meV_per_atom": 34, "magnetic_order": "none"}, "run_times": {"this_property": ["Our DFT code, r²SCAN+rVV10 single point with Bader charges (16 atoms, 81 k-points): 32 s on 16 vCPUs (Intel Xeon)."]}}